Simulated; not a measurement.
{"material": "amorphous SiO₂/largely crystalline HfO₂ with an oxide layer of Te", "family": "dipole layers between amorphous silica and largely crystalline hafnia", "design": {"dopant": "Te", "codopant": null, "share": 50}, "added_cations_1e14_per_cm2": {"Te": 7.26}, "method": "Learned potentials made this structure. NEP89 quenched the two films, and PET-MAD relaxed them, and then, with every mass set to 25 u, melted the middle of the stack at 5000 K, held it at 3200 K for 4.5 ps, cooled it to 1400 K in 9 ps and then to 100 K, and relaxed it. r²SCAN at 500 eV (PAW, Γ point, dipole correction) then relaxed it for up to 12 steps, towards 0.12 eV/Å. Atoms tagged 0 stayed where the potentials put them, and those tagged 2 moved as one body. The undoped stacks' and crystalline oxides' values were calculated beforehand in the DFT code, with the same PAW files. A threshold shift is the vacuum step of a blank, which is the same stack with a layer of HfO₂, less this stack's.", "check_against_measurements": "This method missed its check: for six elements, differences between mean shifts were 0.32 V off, where 0.25 was allowed and predicting no change gives 0.44. That supports a large change's direction, and not its size. The other quantities are unchecked. No measured shift was compared for Te.", "limits": "There is no silicon channel, gate metal or fixed charge, and the layer was put at the interface by hand. The potentials have no explicit long-range electrostatics. PET-MAD's energies favour large dipoles more than r²SCAN's do, so it probably exaggerates differences between layers. The slab's free faces can set its gap. The melt's height is fixed by an assumed volume for each oxide, which the added thickness mostly repeats.", "note": "This is one small glass. Its step scatters from glass to glass by 0.6 to 1.2 V, depending on the layer, so only the mean of many is a prediction. A state's shares are as the DFT code divides it among the atoms, and another division would give other shares.", "zero_of_the_shifts": "The blank only adds HfO₂ to HfO₂, which should shift nothing, yet its vacuum step lies 0.26 ± 0.05 V from that of the stack with no layer, for an unknown cause. So the zero of these shifts is unsure by about that much, and those from the blank were mostly more negative than the measured ones.", "threshold_shift_of_all_cells_V": {"mean": -0.907, "standard_error": 0.072, "cells": 128, "mean_from_the_stack_with_no_layer": -0.642}, "r2SCAN": {"vacuum_step_hafnia_less_silica_eV": -1.082, "slab_gap_eV": 3.538, "highest_filled_state_shares": {"O": 0.74, "Si": 0.0, "Hf": 0.03, "Te": 0.22}, "lowest_empty_state_shares": {"O": 0.44, "Si": 0.01, "Hf": 0.02, "Te": 0.53}, "threshold_shift_V": -0.779, "largest_force_left_eV_per_angstrom": 0.1, "dopants": {"Te": {"effective_coordination_number": 3.31, "oxygen_bond_angstrom": 1.915, "share_of_its_oxygens_on_Si": 0.26, "share_of_its_oxygens_on_Hf": 0.52}}, "Si_O_Si_bridges": 45, "oxygens_on_one_Si": 7, "O_O_bonds": 0}, "structure_from_the_learned_potentials": {"cell_angstrom": [10.5, 10.5, 30.0], "elements": "O O O O Si O Si O O O O O Si O O Si Si Si O Si Si O O O Si O Si O O Si O O O Si O O O O O Si Si O O Si O O O O O Si Si O O O O O O Si Si O Si O O O Si Si O O Si O O Si O Hf Hf O O O O O O O O O O O O Hf O O Hf Hf O O O Hf Hf O O Hf O Hf Hf O Hf Hf Hf Hf O O Hf O Hf O O O O O O O O O O Hf O O O O Hf Hf Hf Hf O O O O Hf O Hf O O Hf O O Te O Te O O Te O O Te O O O O O Te Te O O Te O O O O Te", "tags": "010011110010000101000110111100010010000011101100100010111111000110101101212112222211122112221222111211121121112222121111211121222112122222212111111111111111111111111111", "positions_angstrom": [[7.958, 3.794, 7.733], [6.211, 8.839, 10.204], [5.118, 6.359, 5.432], [9.864, 5.05, 6.182], [3.61, 10.212, 10.433], [0.857, 2.861, 9.91], [3.364, 5.114, 10.54], [8.848, 1.95, 12.644], [9.252, 0.925, 7.884], [0.346, 1.408, 5.751], [4.827, 4.854, 11.153], [6.62, 9.999, 7.746], [1.799, 3.466, 8.695], [5.679, 4.941, 7.521], [5.818, 0.955, 5.573], [9.651, 7.512, 14.396], [1.825, 1.175, 6.428], [6.072, 9.243, 11.896], [1.164, 7.209, 6.639], [4.845, 2.131, 6.124], [5.746, 4.946, 5.889], [6.584, 3.711, 9.761], [6.478, 2.554, 11.913], [1.703, 10.051, 6.434], [1.053, 1.394, 10.608], [4.753, 10.378, 11.566], [7.829, 6.647, 11.997], [7.245, 5.12, 11.997], [5.318, 7.782, 7.762], [0.31, 5.913, 7.213], [3.46, 8.271, 6.088], [1.743, 5.704, 14.492], [8.858, 8.914, 8.913], [5.643, 9.071, 8.695], [2.773, 8.893, 10.941], [2.117, 8.838, 8.513], [7.311, 4.863, 5.424], [4.976, 3.59, 5.372], [1.847, 2.175, 7.716], [2.095, 8.552, 6.914], [9.54, 7.533, 9.502], [0.086, 1.968, 14.76], [8.085, 0.932, 10.202], [9.296, 1.217, 6.254], [5.298, 9.131, 13.54], [3.163, 3.95, 9.423], [4.357, 10.012, 9.013], [9.771, 6.56, 8.239], [8.55, 6.855, 10.562], [6.4, 3.652, 8.205], [5.002, 7.804, 6.162], [8.697, 2.614, 5.678], [0.506, 7.674, 10.222], [8.28, 0.032, 5.705], [0.067, 0.24, 10.015], [2.317, 5.052, 11.809], [2.96, 6.544, 9.858], [9.124, 0.069, 9.242], [7.634, 1.365, 11.719], [6.93, 0.023, 16.285], [6.719, 10.214, 6.109], [3.318, 1.574, 5.851], [5.481, 2.404, 7.634], [0.856, 1.524, 12.216], [10.328, 2.343, 13.202], [8.514, 4.124, 6.236], [2.608, 0.969, 10.391], [6.064, 8.851, 5.484], [6.254, 4.073, 11.274], [6.724, 7.764, 12.292], [1.253, 4.799, 7.946], [2.062, 7.915, 9.871], [6.195, 2.268, 22.804], [7.405, 8.861, 19.959], [7.66, 2.265, 24.197], [7.659, 6.937, 20.422], [1.838, 3.514, 17.111], [0.942, 5.768, 22.807], [0.942, 9.272, 22.804], [0.945, 2.271, 22.814], [8.918, 9.281, 22.606], [3.706, 7.522, 24.563], [4.703, 0.521, 21.071], [0.212, 3.924, 13.034], [3.893, 5.577, 19.344], [6.512, 4.013, 24.626], [3.669, 9.282, 22.608], [0.47, 9.175, 20.267], [2.369, 7.81, 16.046], [3.704, 4.02, 24.574], [5.082, 7.516, 23.097], [7.664, 5.765, 24.196], [7.829, 4.28, 20.191], [1.267, 7.521, 24.616], [8.92, 2.269, 22.615], [5.076, 0.518, 23.096], [5.49, 2.118, 20.262], [7.286, 1.402, 20.09], [0.882, 8.748, 18.326], [10.326, 0.521, 23.099], [2.181, 10.431, 20.331], [6.024, 5.716, 20.169], [3.882, 9.236, 20.368], [6.517, 7.516, 24.622], [2.409, 5.838, 20.62], [3.453, 3.884, 18.206], [7.665, 9.27, 24.193], [1.391, 1.762, 19.907], [10.371, 0.798, 20.969], [9.767, 6.524, 15.643], [2.414, 5.768, 24.193], [6.192, 9.267, 22.807], [2.413, 2.269, 24.201], [8.952, 4.02, 24.57], [2.504, 3.389, 20.026], [1.26, 0.518, 24.625], [7.22, 8.315, 18.038], [5.472, 7.631, 16.355], [0.885, 5.604, 19.445], [10.252, 3.967, 21.064], [8.951, 0.518, 24.571], [10.281, 7.445, 21.036], [5.282, 4.0, 20.988], [9.406, 5.716, 20.297], [6.509, 0.518, 24.622], [2.373, 7.806, 20.562], [3.702, 0.521, 24.57], [1.264, 4.022, 24.628], [10.329, 7.521, 23.094], [8.876, 2.502, 20.462], [5.518, 9.404, 17.246], [10.328, 4.018, 23.102], [4.253, 10.362, 15.889], [8.919, 5.771, 22.61], [8.956, 7.522, 24.563], [3.672, 5.766, 22.61], [2.413, 9.273, 24.191], [3.669, 2.273, 22.615], [5.076, 4.014, 23.101], [6.682, 5.258, 15.276], [6.193, 5.764, 22.811], [0.252, 2.309, 16.858], [5.143, 7.544, 20.902], [9.648, 0.458, 16.732], [8.507, 0.138, 15.295], [5.652, 9.702, 19.269], [1.978, 9.675, 17.119], [8.94, 6.778, 13.17], [9.134, 9.516, 19.615], [4.226, 0.114, 14.001], [1.659, 1.054, 17.998], [3.539, 9.285, 18.172], [2.145, 4.181, 13.502], [9.195, 6.152, 18.27], [4.314, 4.576, 13.742], [10.157, 2.382, 18.887], [9.771, 4.055, 16.692], [6.302, 5.663, 18.212], [2.412, 7.7, 14.185], [7.084, 6.672, 16.813], [2.544, 9.761, 13.874], [4.723, 2.405, 18.498], [0.156, 5.67, 17.153], [7.164, 10.439, 12.342], [8.737, 8.748, 14.995], [4.322, 4.528, 16.512], [0.573, 8.137, 13.882], [5.397, 3.919, 15.125]]}, "structure_after_r2SCAN": {"cell_angstrom": [10.5, 10.5, 30.0], "elements": "O O O O Si O Si O O O O O Si O O Si Si Si O Si Si O O O Si O Si O O Si O O O Si O O O O O Si Si O O Si O O O O O Si Si O O O O O O Si Si O Si O O O Si Si O O Si O O Si O Hf Hf O O O O O O O O O O O O Hf O O Hf Hf O O O Hf Hf O O Hf O Hf Hf O Hf Hf Hf Hf O O Hf O Hf O O O O O O O O O O Hf O O O O Hf Hf Hf Hf O O O O Hf O Hf O O Hf O O Te O Te O O Te O O Te O O O O O Te Te O O Te O O O O Te", "tags": "010011110010000101000110111100010010000011101100100010111111000110101101212112222211122112221222111211121121112222121111211121222112122222212111111111111111111111111111", "positions_angstrom": [[7.958, 3.794, 7.733], [6.192, 8.791, 10.195], [5.118, 6.359, 5.432], [9.864, 5.05, 6.182], [3.605, 10.197, 10.432], [0.863, 2.848, 9.907], [3.335, 5.082, 10.535], [8.784, 1.872, 12.608], [9.252, 0.925, 7.884], [0.346, 1.408, 5.751], [4.811, 4.867, 11.12], [6.62, 9.999, 7.746], [1.799, 3.466, 8.695], [5.679, 4.941, 7.521], [5.818, 0.955, 5.573], [9.636, 7.253, 14.368], [1.825, 1.175, 6.428], [6.05, 9.173, 11.884], [1.164, 7.209, 6.639], [4.845, 2.131, 6.124], [5.746, 4.946, 5.889], [6.549, 3.657, 9.757], [6.41, 2.481, 11.888], [1.703, 10.051, 6.434], [1.048, 1.365, 10.578], [4.74, 10.336, 11.57], [7.8, 6.558, 11.953], [7.218, 5.04, 11.95], [5.318, 7.782, 7.762], [0.31, 5.913, 7.213], [3.46, 8.271, 6.088], [1.814, 5.434, 14.46], [8.858, 8.914, 8.913], [5.643, 9.071, 8.695], [2.762, 8.884, 10.93], [2.117, 8.838, 8.513], [7.311, 4.863, 5.424], [4.976, 3.59, 5.372], [1.847, 2.175, 7.716], [2.095, 8.552, 6.914], [9.52, 7.526, 9.501], [-0.014, 1.685, 14.699], [8.047, 0.889, 10.174], [9.296, 1.217, 6.254], [5.268, 9.032, 13.506], [3.176, 3.94, 9.39], [4.357, 10.012, 9.013], [9.771, 6.56, 8.239], [8.521, 6.819, 10.526], [6.4, 3.652, 8.205], [5.002, 7.804, 6.162], [8.697, 2.614, 5.678], [0.478, 7.688, 10.227], [8.28, 0.032, 5.705], [0.065, 0.224, 9.974], [2.287, 4.894, 11.784], [2.902, 6.522, 9.895], [9.112, 0.056, 9.231], [7.572, 1.299, 11.689], [6.795, -0.386, 16.222], [6.719, 10.214, 6.109], [3.318, 1.574, 5.851], [5.481, 2.404, 7.634], [0.819, 1.426, 12.181], [10.265, 2.185, 13.183], [8.514, 4.124, 6.236], [2.61, 0.959, 10.378], [6.064, 8.851, 5.484], [6.195, 4.011, 11.267], [6.717, 7.69, 12.269], [1.253, 4.799, 7.946], [2.035, 7.914, 9.874], [6.024, 1.792, 22.671], [7.262, 8.386, 19.838], [7.489, 1.789, 24.064], [7.506, 6.469, 20.315], [1.754, 3.103, 16.988], [0.771, 5.292, 22.674], [0.772, 8.796, 22.671], [0.774, 1.795, 22.68], [8.747, 8.805, 22.473], [3.535, 7.046, 24.43], [4.543, 0.056, 20.939], [0.186, 3.762, 13.085], [3.749, 5.13, 19.197], [6.341, 3.537, 24.493], [3.498, 8.806, 22.474], [0.309, 8.715, 20.133], [2.381, 7.51, 15.944], [3.534, 3.544, 24.44], [4.911, 7.04, 22.964], [7.494, 5.289, 24.062], [7.696, 3.823, 20.046], [1.096, 7.044, 24.483], [8.75, 1.793, 22.481], [4.905, 0.042, 22.963], [5.33, 1.66, 20.143], [7.126, 0.957, 19.974], [0.749, 8.331, 18.18], [10.155, 0.045, 22.966], [2.02, 9.97, 20.214], [5.879, 5.252, 20.029], [3.729, 8.787, 20.232], [6.347, 7.04, 24.489], [2.285, 5.393, 20.495], [3.366, 3.432, 18.069], [7.494, 8.794, 24.06], [1.254, 1.311, 19.82], [10.203, 0.328, 20.842], [9.748, 6.219, 15.577], [2.244, 5.292, 24.06], [6.021, 8.791, 22.674], [2.242, 1.793, 24.068], [8.781, 3.544, 24.437], [2.426, 2.89, 19.878], [1.09, 0.042, 24.492], [7.072, 7.854, 17.919], [5.379, 7.207, 16.198], [0.754, 5.111, 19.334], [10.109, 3.488, 20.94], [8.781, 0.041, 24.438], [10.137, 6.978, 20.904], [5.136, 3.543, 20.857], [9.257, 5.25, 20.181], [6.338, 0.042, 24.489], [2.217, 7.346, 20.421], [3.532, 0.045, 24.436], [1.093, 3.546, 24.495], [10.159, 7.045, 22.961], [8.73, 2.028, 20.329], [5.375, 8.966, 17.14], [10.158, 3.541, 22.969], [4.122, 10.054, 15.859], [8.748, 5.295, 22.477], [8.786, 7.046, 24.43], [3.501, 5.29, 22.477], [2.243, 8.797, 24.058], [3.499, 1.797, 22.482], [4.906, 3.538, 22.968], [6.63, 4.769, 15.201], [6.022, 5.288, 22.678], [0.134, 1.968, 16.777], [4.979, 7.069, 20.772], [9.475, 0.16, 16.665], [8.353, -0.175, 15.241], [5.516, 9.243, 19.154], [1.837, 9.301, 17.009], [8.914, 6.59, 13.116], [8.979, 9.056, 19.487], [4.102, -0.083, 14.005], [1.546, 0.647, 17.896], [3.388, 8.891, 18.056], [2.13, 3.93, 13.427], [9.102, 5.816, 18.188], [4.347, 4.167, 13.603], [10.036, 1.959, 18.785], [9.693, 3.736, 16.645], [6.178, 5.238, 18.069], [2.396, 7.404, 14.096], [6.973, 6.245, 16.685], [2.497, 9.489, 13.808], [4.653, 1.967, 18.354], [0.076, 5.339, 17.102], [7.144, 10.362, 12.313], [8.729, 8.48, 14.975], [4.223, 4.012, 16.333], [0.564, 7.847, 13.848], [5.358, 3.446, 14.993]]}, "run_times": ["melt and quench of 2 cells with the learned potential PET-MAD, 64 runs (168 atoms): 2,813 to 6,024 s each on 4 vCPUs (AMD EPYC, Intel Xeon).", "r²SCAN relaxation, 128 runs (168 atoms): 122 to 810 s each on 16 vCPUs (AMD EPYC, Intel Xeon).", "HSE06 single point, 4 runs (168 atoms): 427 to 714 s each on 16 vCPUs (AMD EPYC, Intel Xeon)."]}